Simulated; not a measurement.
{"case": "In in place of Ga at the interface of Pd(001) on GaN(0001)", "method": "The results below are calculated by density functional theory, and not measured. Each follows the name of its functional. The learned potential PET-MAD relaxed 103 starting structures. From its lowest, r²SCAN in our DFT code (PAW, 500 eV, Gaussian smearing of 0.1 eV) relaxed 11 to 0.02 eV/Å on a shifted 4×2 k-mesh, and gave the listed sites' values on 7×4. The slab has a dipole correction. Its two ends are held, at the distance that PET-MAD's relaxation or else the clean cell gave, unless r²SCAN's stress across it was over 0.3 GPa and so reset that. HSE06, also in our DFT code, ran on the whole cell at r²SCAN's structures. Its value is its difference from r²SCAN on 2×2, added to r²SCAN's. Taking that on 2×2 with another shift instead moves the energies and shifts that are given by up to 0.02 eV. For 4 of HSE06's sites our DFT code warned that a state with a gap or unpaired electrons might lie lower, which wasn't pursued. Band edges are the bulk crystal's in the same functional, placed in the cell by the potential at its atoms. For the lower density, only each region's lowest site, and any undistorted rival of a distorted one, were relaxed again by r²SCAN in a wider cell, with spin where they had it and values on 3×3. The meshes leave a change of under about 0.03 eV between the densities unresolved. A site has spin only where a moment is given. Nothing has spin–orbit coupling.", "check_against_measurements": "Too few measurements were found to check this method on compounds: r²SCAN missed 5 measured shifts of the barrier, all but one by hydrogen at an unknown density, by 0.06 eV (root mean square), against 0.14 eV for guessing no change. At contacts on Si and Ge the same method failed its checks of both segregation energies and shifts. No measurement tested a segregation or partition energy at a contact on a compound, which site is lowest, the barriers themselves, or any value in HSE06 or at the lower density.", "numerical_checks": "In 24 cases at contacts, r²SCAN single points in VASP came within 0.08 eV of our DFT code's for one segregation energy each and any shift, and a finer k-mesh moved those by up to 0.04 eV. A longer search found no lower site for that energy but for a form of Se in Si that only a dense sheet can take. A slab thinner by a fifth moved four dopants' energies at one contact by up to 0.07 eV from the semiconductor's interior and 0.13 eV from the metal's.", "limits": "This is one ordered interface at 0 K, with one dopant atom in each cell. It has no steps, dislocations, vacancies, clusters or second phases, which can dominate a real sample, and nothing tests whether so much of the dopant would dissolve.", "interface": "Calculated figures here are r²SCAN's, unless another method is named. Pd (fcc, space group Fm-3m, with a = 3.91 Å before straining) is laid with its (001) face on GaN(0001), and its [1 1 0] direction along the semiconductor's [−2 1 1 0]. The semiconductor has r²SCAN's own lattice, and the contact is strained to fit it, by +2.5% along that direction and −0.3% across it, with a shear strain of 3.2%. This orientation was picked because it fits a small cell, and needn't be the one in which a real film grows. The GaN ends in a plane of 8 Ga. The next plane has 9 Pd, and the one over it 9 Pd. The bonds from the semiconductor to the contact, up to 1.2 times the sum of the covalent radii, are 21 Ga–Pd of 2.52 to 3.09 Å. The slab has 24 Å of the semiconductor under 15 Å of the contact. The contact's far face is held on the strained crystal's sites, and is bare. The clean slab is calculated without spin, though r²SCAN would give the contact moments of up to 0.4 μB an atom, which the real metal lacks. Hydrogen closes 6 of the 8 bonds of the semiconductor's far face, and lone pairs fill the rest. A thick or doped crystal would screen the semiconductor's polarisation, but this slab doesn't, so an electron's energy falls by 0.035 eV for each Å of depth. The learned potential PET-MAD searched over where the contact begins and how the two lie, with single atoms of Pd added or removed, and r²SCAN relaxed 3 of its lowest structures. The lowest of those was taken. Short anneals with that potential then found no lower arrangement of the same atoms. The search may have missed a lower structure, and kept only abrupt ones, so any mixing or further reaction of the two crystals is left out. The structure wasn't compared with a measured one.", "definitions": "The segregation energy is that of the cell with In on the lowest site found at the interface, less that with it on the lowest found in one side's interior, both in place of Ga. It is negative where the dopant prefers the interface, which reaches from about 3.9 Å under the boundary to 4.0 Å over it. The boundary is the height at which GaN, below, meets Pd. The energies in sites count from that lowest site at the interface. Every cell is neutral and has one dopant, so in an interior too the dopants form a sheet. Its carriers can pass to the other side, 1 to 2 nm away, so that reference isn't a bulk crystal's at a set Fermi level. The shift is the doped cell's barrier for electrons less the clean cell's, from the electrostatic potential at the deep atoms of each side, so that it includes any band bending in the first 1 to 2 nm. The barrier for holes changes by as much the other way. A barrier lies between the Fermi level and a band edge of bulk GaN, and is negative where the Fermi level is in that band. It wasn't tried in place of N or Pd or as an interstitial, where it may lie lower.", "warnings": ["HSE06 had a coarse k-mesh here, on which other contacts' shifts were up to about 0.1 eV off.", "Some of these results are doubtful; see the notes after them."], "dopant_density_in_1e14_per_cm2": 1.42, "segregation_energy_eV": {"from the interior of GaN": {"r2SCAN": -0.98, "HSE06": -0.96}}, "electron_barrier_shift_eV": {"r2SCAN": 0.12, "HSE06": 0.13}, "lowest_site_at_the_interface": {"relaxed_in": "r2SCAN", "place": "the first atomic layer of GaN", "sort": "in place of Ga", "height_over_the_boundary_A": -0.8, "neighbours": "3 N at 2.17 to 2.18 Å and 4 Pd at 2.74 to 2.87 Å", "replaces_atom": 142}, "barriers_eV": {"r2SCAN": {"clean": {"for electrons": 1.34, "for holes": 1.01}, "doped": {"for electrons": 1.46, "for holes": 0.89}}, "HSE06": {"clean": {"for electrons": 1.81, "for holes": 1.38}, "doped": {"for electrons": 1.94, "for holes": 1.25}}}, "at_a_lower_density_in_r2SCAN": {"dopant_density_in_1e14_per_cm2": 0.71, "segregation_energy_eV": {"from the interior of GaN": -0.95}, "electron_barrier_shift_eV": 0.05, "neighbours_at_the_interface": "3 N at 2.18 Å and 4 Pd at 2.72 to 2.85 Å"}, "sites": [{"relaxed_in": "r2SCAN", "place": "the interior of GaN", "sort": "in place of Ga", "height_over_the_boundary_A": -14.1, "neighbours": "4 N at 2.10 to 2.11 Å", "replaces_atom": 71, "counts_as_the_interface": false, "energy_eV": {"r2SCAN": 0.98, "HSE06": 0.96}}, {"relaxed_in": "r2SCAN", "place": "the fifth atomic layer of GaN", "sort": "in place of Ga", "height_over_the_boundary_A": -6.3, "neighbours": "4 N at 2.10 to 2.11 Å", "replaces_atom": 151, "counts_as_the_interface": false, "energy_eV": {"r2SCAN": 0.96}}, {"relaxed_in": "r2SCAN", "place": "the third atomic layer of GaN", "sort": "in place of Ga", "height_over_the_boundary_A": -3.6, "neighbours": "4 N at 2.10 to 2.15 Å", "replaces_atom": 119, "counts_as_the_interface": true, "energy_eV": {"r2SCAN": 0.78, "HSE06": 0.77}, "electron_barrier_shift_eV": {"r2SCAN": 0.04, "HSE06": 0.04}}, {"relaxed_in": "r2SCAN", "place": "the first atomic layer of GaN", "sort": "in place of Ga", "height_over_the_boundary_A": -0.8, "neighbours": "3 N at 2.14 to 2.18 Å and 4 Pd at 2.63 to 3.08 Å", "replaces_atom": 160, "counts_as_the_interface": true, "energy_eV": {"r2SCAN": 0.26}, "electron_barrier_shift_eV": {"r2SCAN": 0.11}}, {"relaxed_in": "r2SCAN", "place": "the first atomic layer of GaN", "sort": "in place of Ga", "height_over_the_boundary_A": -0.8, "neighbours": "3 N at 2.16 to 2.18 Å and 4 Pd at 2.66 to 2.95 Å", "replaces_atom": 154, "counts_as_the_interface": true, "energy_eV": {"r2SCAN": 0.12}, "electron_barrier_shift_eV": {"r2SCAN": 0.12}}, {"relaxed_in": "r2SCAN", "place": "the first atomic layer of GaN", "sort": "in place of Ga", "height_over_the_boundary_A": -0.8, "neighbours": "3 N at 2.17 to 2.18 Å and 4 Pd at 2.69 to 2.88 Å", "replaces_atom": 148, "counts_as_the_interface": true, "energy_eV": {"r2SCAN": 0.03, "HSE06": 0.03}, "electron_barrier_shift_eV": {"r2SCAN": 0.12, "HSE06": 0.13}}, {"relaxed_in": "r2SCAN", "place": "the first atomic layer of GaN", "sort": "in place of Ga", "height_over_the_boundary_A": -0.8, "neighbours": "3 N at 2.17 to 2.18 Å and 4 Pd at 2.74 to 2.87 Å", "replaces_atom": 142, "counts_as_the_interface": true, "energy_eV": {"r2SCAN": 0.0, "HSE06": 0.0}, "electron_barrier_shift_eV": {"r2SCAN": 0.12, "HSE06": 0.13}}], "change_in_an_electrons_potential_energy": {"about": "In r²SCAN, with the dopant on that lowest site: the median over the other atoms in slices of 4 Å, against the deep atoms of GaN.", "height_over_the_boundary_A": [-25, -22, -18, -14, -10, -6, -2, 2, 6, 10, 14, 16], "eV": [0.0, 0.0, 0.0, 0.0, 0.0, 0.0, -0.03, -0.11, -0.12, -0.12, -0.12, -0.12]}, "structures": {"about": "Cartesian positions in Å, both relaxed in r²SCAN. The doped one has the lowest site at the interface, and began from PET-MAD's relaxed structure. Atoms count from 1.", "cell": [[-6.3657, 0.0, 0.0], [3.1829, -11.0258, 0.0], [0.0, 0.0, 55.5548]], "boundary_z": 32.58, "held_atoms": [1, 2, 9, 10, 17, 18, 25, 26, 33, 34, 41, 42, 49, 50, 57, 58, 65, 66, 67, 68, 69, 70, 198, 199, 204, 205, 210, 211, 216, 217, 222, 223, 228, 229, 234, 235, 240, 241, 246, 247], "clean": ["Ga -1.651 -8.303 8.101", "N -3.171 -9.187 7.460", "Ga -1.584 -8.268 13.301", "N -1.573 -8.263 10.058", "Ga -3.173 -9.185 10.696", "N -3.174 -9.185 12.648", "N -1.584 -8.268 15.247", "Ga -3.175 -9.187 15.895", "Ga -3.171 -5.426 8.103", "N 1.604 -6.429 7.519", "Ga -3.174 -5.508 13.301", "N -3.172 -5.521 10.059", "Ga 1.606 -6.434 10.714", "N 1.600 -6.429 12.657", "N -3.175 -5.511 15.247", "Ga 1.600 -6.430 15.895", "Ga -4.698 -2.791 8.101", "N 0.012 -3.673 7.520", "Ga -4.763 -2.756 13.301", "N -4.770 -2.750 10.058", "Ga 0.010 -3.662 10.713", "N 0.009 -3.674 12.657", "N -4.766 -2.755 15.247", "Ga 0.008 -3.673 15.895", "Ga 1.675 -8.303 8.100", "N 0.012 -9.180 7.522", "Ga 1.602 -8.268 13.301", "N 1.594 -8.263 10.057", "Ga 0.010 -9.176 10.714", "N 0.009 -9.187 12.657", "N 1.600 -8.268 15.247", "Ga 0.008 -9.186 15.895", "Ga 0.012 -5.518 8.144", "N -1.581 -6.430 7.519", "Ga 0.009 -5.511 13.305", "N 0.010 -5.507 10.061", "Ga -1.585 -6.434 10.714", "N -1.581 -6.429 12.657", "N 0.008 -5.511 15.249", "Ga -1.584 -6.430 15.895", "Ga -1.644 -2.791 8.101", "N -3.171 -3.669 7.463", "Ga -1.584 -2.756 13.301", "N -1.575 -2.750 10.059", "Ga -3.173 -3.673 10.697", "N -3.174 -3.673 12.649", "N -1.584 -2.755 15.247", "Ga -3.175 -3.674 15.895", "Ga 0.012 -11.021 8.145", "N -4.764 -0.917 7.519", "Ga 0.009 -11.024 13.304", "N 0.010 -11.023 10.062", "Ga -4.772 -0.921 10.714", "N -4.764 -0.916 12.657", "N 0.008 -11.024 15.249", "Ga -4.767 -0.917 15.895", "Ga -3.171 -10.947 8.100", "N -1.578 -0.917 7.519", "Ga -3.174 -11.021 13.301", "N -6.355 -0.004 10.058", "Ga -1.573 -0.921 10.714", "N -1.583 -0.916 12.657", "N -3.175 -11.024 15.247", "Ga -1.583 -0.917 15.895", "H 1.619 -6.418 6.500", "H 0.011 -3.691 6.502", "H 0.011 -9.200 6.503", "H -1.595 -6.419 6.500", "H -4.747 -0.907 6.501", "H -1.595 -0.907 6.501", "Ga -1.585 -8.269 18.488", "N -3.176 -9.187 17.840", "Ga -1.587 -8.270 23.672", "N -1.586 -8.269 20.433", "Ga -3.178 -9.188 21.081", "N -3.179 -9.189 23.026", "Ga -3.176 -5.512 18.488", "N 1.598 -6.431 17.840", "Ga -3.178 -5.513 23.673", "N -3.178 -5.513 20.433", "Ga 1.597 -6.432 21.081", "N 1.596 -6.432 23.026", "Ga -4.768 -2.756 18.488", "N 0.007 -3.674 17.840", "Ga -4.770 -2.757 23.674", "N -4.769 -2.756 20.433", "Ga 0.006 -3.675 21.081", "N 0.004 -3.676 23.026", "Ga 1.598 -8.268 18.488", "N 0.007 -9.187 17.840", "Ga 1.595 -8.270 23.674", "N 1.597 -8.269 20.433", "Ga 0.006 -9.188 21.080", "N 0.005 -9.188 23.025", "Ga 0.007 -5.512 18.487", "N -1.585 -6.431 17.840", "Ga 0.004 -5.513 23.673", "N 0.006 -5.513 20.433", "Ga -1.586 -6.431 21.080", "N -1.587 -6.432 23.025", "Ga -1.585 -2.756 18.488", "N -3.176 -3.674 17.841", "Ga -1.588 -2.757 23.672", "N -1.586 -2.756 20.433", "Ga -3.178 -3.675 21.080", "N -3.179 -3.676 23.026", "Ga 0.007 -11.025 18.487", "N -4.768 -0.918 17.840", "Ga 0.004 -11.026 23.672", "N 0.005 -11.026 20.433", "Ga -4.769 -0.919 21.080", "N -4.770 -0.919 23.026", "Ga -3.176 -11.025 18.488", "N -1.585 -0.918 17.840", "Ga -3.179 -11.026 23.675", "N -3.177 -11.025 20.433", "Ga -1.586 -0.919 21.080", "N -1.587 -0.919 23.026", "Ga -1.583 -8.270 28.875", "N -1.588 -8.270 25.616", "Ga -3.177 -9.188 26.267", "N -3.176 -9.187 28.213", "N -1.572 -8.263 30.833", "Ga -3.195 -9.195 31.464", "Ga -3.177 -5.516 28.865", "N -3.179 -5.514 25.618", "Ga 1.595 -6.431 26.265", "N 1.595 -6.431 28.211", "N -3.171 -5.505 30.819", "Ga 1.585 -6.441 31.477", "Ga -4.774 -2.761 28.853", "N -4.771 -2.758 25.620", "Ga 0.001 -3.675 26.265", "N -0.002 -3.675 28.210", "N -4.773 -2.749 30.799", "Ga 0.002 -3.680 31.515", "Ga 1.589 -8.273 28.848", "N 1.594 -8.271 25.621", "Ga 0.001 -9.191 26.266", "N -0.002 -9.193 28.211", "N 1.596 -8.271 30.784", "Ga 0.023 -9.182 31.583", "Ga -0.002 -5.514 28.856", "N 0.002 -5.514 25.619", "Ga -1.589 -6.435 26.267", "N -1.591 -6.437 28.213", "N 0.009 -5.517 30.797", "Ga -1.576 -6.430 31.560", "Ga -1.590 -2.755 28.868", "N -1.590 -2.757 25.617", "Ga -3.179 -3.677 26.268", "N -3.179 -3.679 28.215", "N -1.579 -2.757 30.817", "Ga -3.187 -3.674 31.514", "Ga 0.005 -11.024 28.876", "N 0.003 -11.026 25.616", "Ga -4.769 -0.919 26.267", "N -4.767 -0.919 28.214", "N 0.017 -11.022 30.832", "Ga -4.788 -0.921 31.478", "Ga -6.368 -0.005 28.847", "N -3.180 -11.027 25.621", "Ga -1.591 -0.920 26.265", "N -1.595 -0.921 28.210", "N -3.184 -11.022 30.786", "Ga -1.578 -0.914 31.561", "Pd 1.801 -9.853 33.587", "Pd -2.600 -10.452 35.563", "Pd -3.825 -0.038 37.519", "Pd -2.052 -8.637 33.638", "Pd -0.114 -9.221 35.594", "Pd 1.839 -9.832 37.515", "Pd 0.381 -7.385 33.591", "Pd -4.011 -8.010 35.554", "Pd -2.058 -8.615 37.516", "Pd 0.058 -1.286 33.605", "Pd -4.365 -1.871 35.570", "Pd -2.408 -2.487 37.518", "Pd -3.832 -0.032 33.640", "Pd -1.880 -0.648 35.591", "Pd 0.071 -1.260 37.513", "Pd -4.871 -3.747 33.615", "Pd -2.947 -4.319 35.577", "Pd -0.991 -4.935 37.515", "Pd -2.424 -2.462 33.631", "Pd -0.463 -3.106 35.576", "Pd -4.882 -3.715 37.511", "Pd -3.452 -6.202 33.625", "Pd -1.529 -6.770 35.588", "Pd 0.424 -7.382 37.515", "Pd -1.019 -4.915 33.615", "Pd 0.950 -5.563 35.559", "Pd -3.471 -6.166 37.511", "Pd -1.874 -0.652 39.434", "Pd 0.071 -1.266 41.363", "Pd -4.347 -1.881 43.294", "Pd -2.399 -2.497 45.216", "Pd -0.452 -3.114 47.128", "Pd -4.872 -3.726 49.055", "Pd -2.584 -10.451 39.438", "Pd -3.818 -0.041 41.363", "Pd -1.871 -0.657 43.293", "Pd 0.076 -1.272 45.216", "Pd -4.342 -1.889 47.128", "Pd -2.397 -2.501 49.055", "Pd -0.107 -9.225 39.434", "Pd 1.839 -9.841 41.363", "Pd -2.579 -10.457 43.294", "Pd -3.813 -0.047 45.216", "Pd -1.866 -0.663 47.128", "Pd 0.079 -1.276 49.055", "Pd -0.458 -3.104 39.434", "Pd -4.880 -3.716 41.364", "Pd -2.933 -4.331 43.294", "Pd -0.985 -4.948 45.216", "Pd 0.963 -5.564 47.128", "Pd -3.458 -6.176 49.055", "Pd -4.353 -1.876 39.437", "Pd -2.403 -2.492 41.363", "Pd -0.456 -3.107 43.293", "Pd -4.875 -3.722 45.216", "Pd -2.927 -4.339 47.128", "Pd -0.982 -4.951 49.055", "Pd 0.956 -5.554 39.437", "Pd -3.465 -6.166 41.364", "Pd -1.518 -6.781 43.294", "Pd 0.430 -7.398 45.216", "Pd -3.988 -8.014 47.128", "Pd -2.043 -8.627 49.055", "Pd -2.939 -4.325 39.434", "Pd -0.990 -4.941 41.363", "Pd 0.958 -5.557 43.294", "Pd -3.460 -6.173 45.217", "Pd -1.513 -6.789 47.128", "Pd 0.433 -7.402 49.055", "Pd -3.997 -8.002 39.439", "Pd -2.049 -8.616 41.364", "Pd -0.103 -9.232 43.293", "Pd 1.844 -9.848 45.216", "Pd -2.574 -10.464 47.128", "Pd -3.811 -0.051 49.055", "Pd -1.524 -6.774 39.433", "Pd 0.425 -7.391 41.363", "Pd -3.993 -8.007 43.294", "Pd -2.045 -8.623 45.217", "Pd -0.098 -9.239 47.128", "Pd 1.847 -9.852 49.055"], "doped": ["Ga -1.651 -8.303 8.032", "N -3.171 -9.187 7.391", "Ga -1.588 -8.268 13.235", "N -1.575 -8.262 9.990", "Ga -3.175 -9.184 10.628", "N -3.178 -9.185 12.581", "N -1.590 -8.267 15.181", "Ga -3.182 -9.186 15.830", "Ga -3.171 -5.426 8.034", "N 1.604 -6.429 7.449", "Ga -3.178 -5.508 13.234", "N -3.175 -5.520 9.991", "Ga 1.604 -6.434 10.646", "N 1.595 -6.428 12.590", "N -3.181 -5.510 15.181", "Ga 1.593 -6.429 15.829", "Ga -4.698 -2.791 8.032", "N 0.012 -3.673 7.451", "Ga -4.768 -2.755 13.235", "N -4.772 -2.750 9.990", "Ga 0.008 -3.661 10.646", "N 0.005 -3.673 12.589", "N -4.773 -2.754 15.181", "Ga 0.001 -3.672 15.829", "Ga 1.675 -8.303 8.031", "N 0.012 -9.180 7.453", "Ga 1.598 -8.268 13.235", "N 1.592 -8.262 9.989", "Ga 0.008 -9.175 10.646", "N 0.005 -9.186 12.590", "N 1.593 -8.267 15.181", "Ga 0.001 -9.185 15.829", "Ga 0.012 -5.518 8.075", "N -1.581 -6.430 7.450", "Ga 0.005 -5.510 13.238", "N 0.008 -5.507 9.993", "Ga -1.588 -6.434 10.647", "N -1.585 -6.428 12.590", "N 0.001 -5.510 15.183", "Ga -1.591 -6.429 15.829", "Ga -1.644 -2.791 8.032", "N -3.171 -3.669 7.394", "Ga -1.589 -2.755 13.235", "N -1.577 -2.749 9.990", "Ga -3.175 -3.673 10.629", "N -3.178 -3.672 12.582", "N -1.590 -2.754 15.181", "Ga -3.182 -3.673 15.830", "Ga 0.012 -11.021 8.076", "N -4.764 -0.917 7.450", "Ga 0.005 -11.023 13.238", "N 0.008 -11.023 9.994", "Ga -4.775 -0.921 10.646", "N -4.769 -0.915 12.589", "N 0.002 -11.023 15.183", "Ga -4.773 -0.916 15.829", "Ga -3.171 -10.947 8.031", "N -1.578 -0.917 7.450", "Ga -3.178 -11.020 13.234", "N -6.357 -0.004 9.989", "Ga -1.575 -0.921 10.646", "N -1.587 -0.915 12.590", "N -3.181 -11.023 15.181", "Ga -1.590 -0.916 15.829", "H 1.619 -6.418 6.431", "H 0.011 -3.691 6.432", "H 0.011 -9.200 6.434", "H -1.595 -6.419 6.431", "H -4.747 -0.907 6.432", "H -1.595 -0.907 6.432", "Ga -1.594 -8.267 18.424", "N -3.185 -9.186 17.776", "Ga -1.600 -8.268 23.613", "N -1.597 -8.268 20.370", "Ga -3.189 -9.186 21.019", "N -3.192 -9.186 22.965", "Ga -3.185 -5.511 18.423", "N 1.590 -6.430 17.775", "Ga -3.192 -5.511 23.610", "N -3.188 -5.511 20.370", "Ga 1.586 -6.430 21.018", "N 1.582 -6.431 22.964", "Ga -4.777 -2.754 18.423", "N -0.002 -3.673 17.775", "Ga -4.783 -2.755 23.611", "N -4.780 -2.754 20.369", "Ga -0.006 -3.673 21.017", "N -0.009 -3.673 22.963", "Ga 1.589 -8.267 18.424", "N -0.002 -9.186 17.775", "Ga 1.581 -8.269 23.614", "N 1.586 -8.268 20.370", "Ga -0.006 -9.186 21.018", "N -0.009 -9.187 22.964", "Ga -0.002 -5.511 18.423", "N -1.594 -6.430 17.776", "Ga -0.009 -5.511 23.610", "N -0.005 -5.511 20.369", "Ga -1.597 -6.430 21.017", "N -1.600 -6.431 22.963", "Ga -1.594 -2.754 18.423", "N -3.185 -3.673 17.776", "Ga -1.601 -2.755 23.610", "N -1.597 -2.754 20.369", "Ga -3.189 -3.673 21.016", "N -3.192 -3.674 22.962", "Ga -0.002 -11.023 18.423", "N -4.776 -0.916 17.775", "Ga -0.009 -11.023 23.613", "N -0.005 -11.024 20.369", "Ga -4.780 -0.917 21.017", "N -4.782 -0.917 22.964", "Ga -3.185 -11.024 18.424", "N -1.593 -0.917 17.775", "Ga -3.192 -11.025 23.611", "N -3.188 -11.024 20.370", "Ga -1.597 -0.917 21.017", "N -1.601 -0.917 22.963", "Ga -1.613 -8.261 28.812", "N -1.602 -8.268 25.559", "Ga -3.194 -9.188 26.204", "N -3.196 -9.189 28.147", "N -1.680 -8.192 30.746", "Ga -3.218 -9.173 31.418", "Ga -3.199 -5.507 28.802", "N -3.195 -5.510 25.555", "Ga 1.579 -6.428 26.203", "N 1.577 -6.425 28.148", "N -3.202 -5.459 30.759", "Ga 1.580 -6.418 31.425", "Ga -4.794 -2.759 28.794", "N -4.786 -2.756 25.558", "Ga -0.014 -3.675 26.202", "N -0.017 -3.677 28.149", "N -4.808 -2.765 30.745", "Ga -0.014 -3.700 31.458", "Ga 1.577 -8.266 28.796", "N 1.577 -8.269 25.562", "Ga -0.015 -9.189 26.217", "N -0.021 -9.192 28.169", "N 1.638 -8.213 30.715", "In -0.020 -9.198 31.709", "Ga -0.019 -5.515 28.796", "N -0.013 -5.512 25.555", "Ga -1.605 -6.430 26.203", "N -1.611 -6.427 28.149", "N -0.013 -5.525 30.745", "Ga -1.627 -6.394 31.480", "Ga -1.603 -2.755 28.803", "N -1.604 -2.756 25.556", "Ga -3.195 -3.673 26.205", "N -3.197 -3.670 28.154", "N -1.580 -2.777 30.756", "Ga -3.205 -3.647 31.449", "Ga -0.011 -11.036 28.814", "N -0.012 -11.024 25.560", "Ga -4.786 -0.917 26.206", "N -4.790 -0.920 28.152", "N 0.003 -11.152 30.749", "Ga -4.811 -0.946 31.430", "Ga -6.383 0.001 28.794", "N -3.194 -11.025 25.556", "Ga -1.603 -0.918 26.204", "N -1.603 -0.922 28.149", "N -3.195 -11.014 30.745", "Ga -1.576 -0.949 31.490", "Pd 1.851 -9.893 33.617", "Pd -2.597 -10.480 35.559", "Pd -3.827 -0.049 37.502", "Pd -2.062 -8.631 33.644", "Pd -0.110 -9.228 35.561", "Pd 1.834 -9.840 37.494", "Pd 0.399 -7.302 33.636", "Pd -4.007 -8.001 35.545", "Pd -2.057 -8.622 37.494", "Pd 0.046 -1.320 33.570", "Pd -4.376 -1.910 35.570", "Pd -2.415 -2.501 37.522", "Pd -3.849 -0.096 33.657", "Pd -1.884 -0.684 35.584", "Pd 0.064 -1.275 37.513", "Pd -4.879 -3.759 33.578", "Pd -2.947 -4.322 35.565", "Pd -0.997 -4.936 37.521", "Pd -2.433 -2.485 33.595", "Pd -0.473 -3.118 35.567", "Pd -4.886 -3.721 37.525", "Pd -3.442 -6.192 33.593", "Pd -1.534 -6.754 35.579", "Pd 0.421 -7.386 37.498", "Pd -1.024 -4.907 33.578", "Pd 0.954 -5.532 35.573", "Pd -3.471 -6.168 37.510", "Pd -1.878 -0.652 39.427", "Pd 0.068 -1.264 41.360", "Pd -4.349 -1.882 43.291", "Pd -2.400 -2.499 45.214", "Pd -0.452 -3.114 47.128", "Pd -4.872 -3.726 49.055", "Pd -2.587 -10.454 39.425", "Pd -3.821 -0.041 41.358", "Pd -1.873 -0.657 43.291", "Pd 0.075 -1.274 45.215", "Pd -4.342 -1.889 47.128", "Pd -2.397 -2.501 49.055", "Pd -0.111 -9.231 39.418", "Pd 1.836 -9.844 41.358", "Pd -2.580 -10.459 43.293", "Pd -3.814 -0.050 45.216", "Pd -1.866 -0.663 47.128", "Pd 0.079 -1.276 49.055", "Pd -0.464 -3.108 39.442", "Pd -4.884 -3.722 41.362", "Pd -2.936 -4.336 43.290", "Pd -0.987 -4.949 45.214", "Pd 0.963 -5.564 47.128", "Pd -3.458 -6.176 49.055", "Pd -4.357 -1.877 39.437", "Pd -2.407 -2.492 41.362", "Pd -0.459 -3.110 43.289", "Pd -4.877 -3.724 45.214", "Pd -2.927 -4.339 47.128", "Pd -0.982 -4.951 49.055", "Pd 0.951 -5.566 39.436", "Pd -3.469 -6.179 41.361", "Pd -1.522 -6.788 43.292", "Pd 0.428 -7.400 45.216", "Pd -3.988 -8.014 47.128", "Pd -2.043 -8.627 49.055", "Pd -2.943 -4.334 39.442", "Pd -0.994 -4.951 41.362", "Pd 0.954 -5.563 43.291", "Pd -3.462 -6.175 45.215", "Pd -1.513 -6.789 47.128", "Pd 0.433 -7.402 49.055", "Pd -4.000 -8.013 39.426", "Pd -2.053 -8.624 41.358", "Pd -0.105 -9.235 43.292", "Pd 1.843 -9.850 45.217", "Pd -2.573 -10.464 47.128", "Pd -3.811 -0.051 49.055", "Pd -1.528 -6.787 39.427", "Pd 0.420 -7.401 41.359", "Pd -3.997 -8.013 43.294", "Pd -2.047 -8.625 45.217", "Pd -0.098 -9.239 47.128", "Pd 1.847 -9.852 49.055"]}, "notes_on_the_results": {"warnings": ["The clean cell has a built-in field, so its band edges are followed to the boundary, and in r²SCAN its barriers change by 0.03 eV for each Å by which that is placed differently."]}, "run_times": ["r²SCAN relaxation in our DFT code, 12 runs (247 atoms): 815 to 2,528 s each on 16 vCPUs (AMD EPYC).", "search of the dopant's sites with the learned potential PET-MAD (247 atoms): 409 s on 16 vCPUs (Intel Xeon).", "r²SCAN single point in our DFT code, 11 runs (247 atoms): 774 to 1,003 s each on 32 vCPUs (AMD EPYC).", "HSE06 single point in our DFT code, 10 runs (247 atoms): 378 to 702 s each on 60 vCPUs (AMD EPYC, Intel Xeon).", "r²SCAN single point in our DFT code, 10 runs (247 atoms): 270 to 447 s each on 16 vCPUs (AMD EPYC).", "r²SCAN relaxation in our DFT code, 3 runs (494 atoms): 447 to 3,552 s each on 60 vCPUs (AMD EPYC, Intel Xeon).", "r²SCAN single point in our DFT code, 3 runs (494 atoms): 598 to 1,374 s each on 60 vCPUs (AMD EPYC, Intel Xeon).", "r²SCAN band edges of a bulk crystal in our DFT code, 2 runs (4 atoms): 7 to 9 s each on 16 vCPUs (AMD EPYC).", "HSE06 band edges of a bulk crystal in our DFT code (4 atoms): 11 s on 16 vCPUs (AMD EPYC)."]}